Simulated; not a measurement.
{"formula": "Ce3Ti2N6", "space_group": "I4/mmm", "property": "relaxed structure and formation energy", "method": {"name": "r²SCAN", "program": "dft", "known_error": "On compounds other than oxides and halides in our tests, it missed measured formation enthalpies by 0.06 eV per atom and volumes by 1.6% on average. Its competing phases and elements may have used any of our builds. Put on one zero, their energies agreed within 0.13 meV per atom in nine of ten, but about one magnetic run in fifty ended in another state."}, "notes": ["A learned potential took the relaxation's first steps, and DFT finished it. No distortion of lower symmetry was looked for, except any that an order of spins or orbitals brings, so the crystal may be unstable against one.", "The hull is built from a list of measured and predicted phases of these elements, in the same method. Most of those were relaxed by a learned potential and then loosely by DFT, which in a few left the potential's cell as it was.", "In our tests the cohesive energies of 22 transition metals missed by 0.4 eV per atom on average, and a compound carries its elements' errors in proportion.", "A label such as Ce1 counts that element's sites, in the structure's order.", "The formation energy is relative to fcc Ce, ω-Ti (lower in r²SCAN than its usual form) and N₂ molecules.", "Our list of phases has no other structure of this formula, so none was compared.", "r²SCAN leaves the 4f electron of trivalent Ce at the Fermi level, which can make an insulator a metal. A partly filled 4f shell has several states in r²SCAN, and a calculation can end in one that is up to 0.1 eV per atom above the lowest.", "Its gap is called direct or indirect in the zone of the magnetic cell, which is twice as large as the crystal's primitive cell and folds its bands.", "Beside the open 4f shell of trivalent Ce, Eu or Yb, the gap in r²SCAN usually opens at the 4f levels, and was 4 to 8 times too narrow in our tests on five oxides.", "r²SCAN can choose the wrong magnetic order, or give one to a crystal that really has none.", "The moment on Ce is the spin alone, without the orbital moment, which opposes the spin and is usually larger."], "structure": {"cell": {"a": 3.921, "c": 19.418}, "sites": [["Ce", "2a", 0, 0, 0], ["Ce", "4e", 0, 0, 0.1802], ["Ti", "4e", 0, 0, 0.4005], ["N", "4e", 0, 0, 0.3021], ["N", "8g", 0, 0.5, 0.0787]], "relaxed_in": "r²SCAN", "before_relaxation": {"source": "a calculated one, made by putting other elements into a structure from the Materials Project or the Crystallography Open Database and relaxing it with the learned potential PET-OMat", "space_group": "I4/mmm", "cell": {"a": 3.939, "c": 19.356}, "sites": [["Ce", "2a", 0, 0, 0], ["Ce", "4e", 0, 0, 0.1803], ["Ti", "4e", 0, 0, 0.3996], ["N", "4e", 0, 0, 0.2999], ["N", "8g", 0, 0.5, 0.0807]]}}, "values": {"formation_energy_eV_per_atom": -1.763, "energy_above_hull_meV_per_atom": 0, "cohesive_energy_eV_per_atom": 6.31, "band_gap_eV": 0.26, "gap_is_direct": false, "least_direct_gap_eV": 0.32, "density_g_per_cm3": 6.67, "volume_Å3_per_atom": 13.57, "magnetic_order": "antiferromagnetic", "kind_of_order_is_decided_in_this_method": true, "net_moment_μB_per_formula_unit": 0.0, "dimensions_of_bonding": 3, "is_polar": false, "nearest_neighbours_Å": {"Ti–N": 1.91, "Ce–N": 2.37}, "neighbours": {"Ce1": "8 N at 2.49 Å, 8 Ti at 3.38 Å and 6 Ce (2 at 3.50 and 4 at 3.92 Å) [CeN₈ cube]", "Ce2": "9 N (1 at 2.37, 4 at 2.78 and 4 at 2.79 Å), 4 Ti at 3.19 Å and 9 Ce (1 at 3.50, 4 at 3.88 and 4 at 3.92 Å)", "Ti": "5 N (1 at 1.91 and 4 at 2.00 Å) and 8 Ce (4 at 3.19 and 4 at 3.38 Å)", "N1": "1 Ti at 1.91 Å and 5 Ce (1 at 2.37 and 4 at 2.79 Å)", "N2": "2 Ti at 2.00 Å (157° apart) and 4 Ce (2 at 2.49 and 2 at 2.78 Å)"}, "shortest_distances_of_other_pairs_Å": {"Ti–Ti": 3.87}, "lowest_mixture_of_other_formulas": [{"formula": "Ce3N4", "space_group": "R-3m", "share_of_atoms": 0.636, "formation_energy_eV_per_atom": -1.582, "structure_is_by_analogy": true}, {"formula": "TiN", "space_group": "Fm-3m", "share_of_atoms": 0.364, "formation_energy_eV_per_atom": -1.943, "structure_is_from": "the Materials Project"}], "energy_above_that_mixture_meV_per_atom": -50}, "notes_on_the_results": {"notes": ["Through its 8 N, Ce1 shares faces with 2 Ce, edges with 4 Ce and 8 Ti, and corners with 8 Ce. Through its 9 N, Ce2 shares faces with 5 Ce and 4 Ti, edges with 4 Ce, and corners with 8 Ce and 1 Ti. Through its 5 N, Ti shares faces with 4 Ce, edges with 4 Ce, and corners with 1 Ce and 4 Ti (Ti–N–Ti 157°).", "The relaxed crystal is itself among the listed phases, one from Alexandria."]}, "run_times": {"relaxation_and_ground_state": ["r²SCAN single point, 5 runs (11 atoms): from 10 s (288 k-points, light settings) to 31 s (392 k-points, spin-polarised, light settings) on 4 vCPUs (Intel Xeon), summing to 1.8 min.", "r²SCAN single point, 9 runs (spin-polarised): from 8 s (11 atoms, 784 k-points) to 28 s (22 atoms, 392 k-points) on 16 vCPUs (AMD EPYC), summing to 2.0 min.", "r²SCAN relaxation (11 atoms, 256 k-points, spin-polarised, 6 steps): 10 s on 16 vCPUs (AMD EPYC).", "r²SCAN single point with band energies, 2 runs (22 atoms, 392 k-points, spin-polarised): 21 s (bands at 19 k-points) and 31 s (bands at 63 k-points) on 16 vCPUs (AMD EPYC).", "Together these used 56 vCPU-minutes."]}}